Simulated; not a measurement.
{"formula": "Ni2Si", "space_group": "Pnma", "property": "the elastic constants, and the bulk, shear and Young's moduli", "method": {"name": "small strains, starting from the crystal as relaxed in RPBE", "program": "our DFT code", "run_in": "RPBE", "as_run": ["Our DFT code strained the relaxed crystal, in RPBE."], "by_quantity": ["bulk modulus: RPBE, Hill's mean"], "in_general": "The cell is strained slightly along each independent direction, its atoms are relaxed, and the elastic constants are read from the stresses, in the ground state's own method and magnetic order. The moduli are Hill's means for a dense polycrystal at 0 K. They say how a perfect crystal gives at first, and nothing of when it yields or breaks. Our DFT code, VASP or ABINIT gives the forces and stresses, and our own scripts fit the constants to them. Outside our DFT code they also relax the atoms, and they correct VASP's stress for its cutoff."}, "notes": ["Our DFT code strained the relaxed crystal, in RPBE."], "values": {"bulk_modulus_in_GPa": 177, "shear_modulus_in_GPa": 58, "Young's_modulus_in_GPa": 157}, "structure": {"cell": {"a": 5.071, "b": 3.757, "c": 7.121}, "sites": [["Ni", "4c", 0.0401, 0.25, 0.203], ["Ni", "4c", 0.169, 0.25, 0.5603], ["Si", "4c", 0.2143, 0.25, 0.885]], "relaxed_in": "RPBE", "starting_structure": "a measured one from the Crystallography Open Database"}, "notes_on_the_results": {"notes": ["Elastic constants in GPa (atoms relaxed under strains of about 2%, x along a and y in the plane of a and b): C₁₁ = 193, C₁₂ = 139, C₁₃ = 134, C₂₂ = 314, C₂₃ = 145, C₃₃ = 305, C₄₄ = 49.8, C₅₅ = 52.1, C₆₆ = 64.1.", "A polycrystal, by Hill's mean: bulk modulus 177 GPa, shear modulus 57.9 GPa, Young's modulus 157 GPa, Poisson's ratio 0.35."]}, "run_times": {"this_calculation": ["Our DFT code, RPBE relaxation in a fixed cell for the elastic constants, 6 runs (12 atoms, 2,520 k-points): from 2.0 min to 5.9 min (both of those: 5 steps) on 16 vCPUs, summing to 21 min."]}}